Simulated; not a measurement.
{"formula": "Fe7Co", "space_group": "P2/m", "property": "magnetocrystalline anisotropy and orbital moments", "method": {"name": "r²SCAN with spin–orbit coupling, in the projected form, by second variation, summed by tetrahedra, without the spins' canting", "program": "dft", "known_error": "On 20 ferromagnetic metals in our tests, given their measured structures and orders, it had the measured easy direction for 16 and the anisotropy constant within a factor of two for 10, but another order can reverse its sign. r²SCAN has no unique form for spins that can tilt. On 60 random magnets with small cells, in the DFT code but with smearing, older PAW data and coarser k-meshes, the spin–orbit part in its multicollinear form, which we trust less, differed from the projected form's by a median of 21%, and had the other sign for 6."}, "notes": ["The anisotropy field is 2K/M, the magnetic hardness is √(K/μ₀M²), and the bound on the energy product is for a coercivity as large as that field.", "The anisotropy is for 0 K, and includes the dipolar energy. We haven't tested the orbital moments against measurements.", "An element's sites are numbered as they come in the structure.", "The remaining notes are on the crystal's structure and ground state.", "r²SCAN puts the magnetic metals Cr, Fe and Co too low in energy beside many of their compounds, so one that has been made can seem unstable, most of all where that element is among its competing phases.", "r²SCAN can give a metal moments that are too large, or that the real one lacks, and can choose the wrong order."], "caution": "The crystal's structure or ground state is in some doubt; see the notes after the results.", "values": {"anisotropy_constant_MJ_per_m3": 0.2, "anisotropy_energy_meV_per_magnetic_atom": 0.014, "easy_axis": "[1 0 0.12]", "hard_axis": "b", "direction_is_clear_of_the_k_point_error": true, "anisotropy_field_T": 0.2, "magnetic_hardness_parameter": 0.2, "bound_on_the_energy_product_kJ_per_m3": 366, "spin_magnetisation_T": 2.54, "orbital_moments_μB": {"spins along [1 0 0.12]": {"Fe1": 0.049, "Fe2": 0.048, "Fe3": 0.046, "Fe4": 0.048, "Co": 0.071}, "spins along [−0.09 0 1]": {"Fe1": 0.048, "Fe2": 0.048, "Fe3": 0.046, "Fe4": 0.048, "Co": 0.075}}}, "structure": {"cell": {"a": 2.481, "b": 8.028, "c": 4.725, "beta": 100.11}, "sites": [["Fe", "1a", 0, 0, 0], ["Fe", "1b", 0, 0.5, 0], ["Fe", "1g", 0.5, 0, 0.5], ["Fe", "4o", 0.2559, 0.2518, 0.7493], ["Co", "1h", 0.5, 0.5, 0.5]], "relaxed_in": "r²SCAN", "starting_structure": "a calculated one from the Alexandria database"}, "ground_state": {"method": "r²SCAN", "program": "dft", "energy_above_hull_meV_per_atom": 17, "magnetic_order": "ferromagnetic"}, "notes_on_the_results": {"notes": ["Spin–orbit coupling is added to the collinear state by second variation. In r²SCAN the spin moments within atomic spheres are Fe1 2.78, Fe2 2.78, Fe3 2.77, Fe4 2.78, Co 1.98 μB. The magnetic atoms are taken to be those of Fe1, Fe2, Fe3, Fe4 and Co.", "The easiest direction is [1 0 0.12]. Spins along [−0.09 0 1] cost 0.0143 meV per magnetic atom more, and along b, the hardest, 0.0347. The barrier between the first two is K = 0.198 MJ/m³, to within about 0.022 from the k-points and how they are summed.", "In meV per magnetic atom, the energy along [−0.09 0 1] less that along [1 0 0.12] is made of +0.0155 from spin–orbit coupling in second variation with smearing, −0.0014 from removing the smearing and +0.0001 from the dipolar fields between the atoms (without a sample's shape). Half the change in each element's spin–orbit energy is Fe +0.0178, Co −0.0020. That splits what two elements cause together equally between them, and would add up to the first part if second order were exact.", "Orbital moments are means over a site's atoms, projected on orthogonalised (Löwdin) atomic orbitals, in second variation, and positive where parallel to the atom's spin.", "The dipolar part is summed over the spin density of the run without spin–orbit coupling. It leaves out each atom's field on itself, taking an atom to be all the points that lie nearest to it.", "In its projected form, r²SCAN sees the spin density only along the direction that is being tested, so a tilt of the spins away from that direction has no exchange field. Symmetry lets the spins cant when they lie along some of these directions. The projected form leaves out the energy of that canting, which can exceed the whole anisotropy, and reverse its sign.", "The finest k-mesh has 3,328 points. The directions' energies are summed on it by tetrahedra, which have no smearing but converge more slowly with the k-mesh. The density, the spin and orbital moments and the elements' shares have a Gaussian smearing of 0.1 eV. The PAW data and the cutoff, of 561 eV, are the defaults of the DFT code.", "The remaining notes are on the crystal's structure and ground state.", "Another structure of this formula, one from the Materials Project in space group Im-3m, lies 8 meV per atom below the crystal."]}, "run_times": {"this_property": ["r²SCAN single point (8 atoms, 416 k-points, spin-polarised): 37 s on 4 vCPUs (Intel Xeon).", "NumPy and SciPy, dipolar sum over the spin density: 3 s on 4 vCPUs (Intel Xeon).", "r²SCAN single point with force-theorem magnetic anisotropy, continued from the converged state (8 atoms, 416 k-points, 3,328-point k-mesh for the non-self-consistent bands, spin-polarised): 6.7 min on 4 vCPUs (Intel Xeon).", "Together these used 29 vCPU-minutes."]}}